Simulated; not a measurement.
{"formula": "Cs3Ti2Br9", "space_group": "Cmc2_1", "property": "band gap and magnetic moments under pressure", "method": {"name": "r²SCAN+U+rVV10 (U = 1.4 eV on Ti), from cells of slightly less and more volume with the shape and atoms relaxed, at 0 K", "program": "dft", "known_error": "In our tests of r²SCAN on nine mostly stiff crystals without moments, the gap's dE/d ln V was on average 1.0 eV from the measured one and its dE/dP 7 meV per GPa, though a soft crystal's error per GPa can be many times that, and those tests say nothing of a magnet's slopes."}, "notes": ["The remaining notes are on the crystal's structure and ground state.", "In our tests on five chlorides and bromides, the gap in r²SCAN with a U was up to 1.5 eV too narrow.", "r²SCAN+U+rVV10 can choose the wrong magnetic order, or give one to a crystal that really has none.", "A U can give moments to a compound with one d electron that really has none, as it does the metal SrVO₃, and VO₂, whose ions really pair.", "With a U, an order of the d orbitals can distort a crystal far more than it really does."], "caution": "Some of these results are doubtful; see the notes after them.", "values": {"gap_slope_with_pressure_meV_per_GPa": -65.8, "gap_slope_with_log_volume_eV": 1.02, "least_direct_gap_slope_with_log_volume_eV": 1.02, "log_moment_slope_with_log_volume": 0.06, "hydrostatic_bulk_modulus_GPa": 15.5}, "structure": {"cell": {"a": 7.521, "b": 13.164, "c": 18.818}, "sites": [["Cs", "4a", 0, 0.0057, 0], ["Cs", "4a", 0, 0.3275, 0.3277], ["Cs", "4a", 0, 0.3349, 0.6737], ["Ti", "4a", 0, 0.3378, 0.0942], ["Ti", "4a", 0, 0.3404, 0.9084], ["Br", "4a", 0, 0.1726, 0.1634], ["Br", "4a", 0, 0.1762, 0.8384], ["Br", "4a", 0, 0.4966, 0.0029], ["Br", "8b", 0.2359, 0.2592, 0.0003], ["Br", "8b", 0.2435, 0.4216, 0.8378], ["Br", "8b", 0.2497, 0.4141, 0.1628]], "relaxed_in": "r²SCAN+U+rVV10 (U = 1.4 eV on Ti)", "starting_structure": "a calculated one from the Materials Cloud three-dimensional crystals database, as copied in the data set Massive Atomic Diversity"}, "ground_state": {"method": "r²SCAN+U+rVV10", "program": "dft", "energy_above_hull_meV_per_atom": 0, "band_gap_eV": 1.51, "magnetic_order": "ferromagnetic", "kind_of_order_is_decided_in_this_method": false}, "notes_on_the_results": {"notes": ["With 2% less and more volume (steps of 0.02 in ln V), and the shape and atoms relaxed, in the same magnetic order, the pressure changes by +0.33 and −0.29 GPa, which is a bulk modulus of 15.5 GPa. Each 1% of volume changes a by 0.32%, b by 0.32% and c by 0.36%.", "The r²SCAN+U+rVV10 gap changes by −21 meV when squeezed and by +20 meV when stretched, so dE/d ln V is 1.02 eV and dE/dP is −65.8 meV per GPa.", "The gap stays direct, so the least direct gap has nearly the same slope.", "The integral of the spin density's size, which is 0.17 μB per atom, changes by −0.13% when squeezed and by +0.12% when stretched, so d ln m/d ln V is 0.06. The net moment doesn't change.", "Its elastic constants didn't settle whether the structure is mechanically stable, and these results are for it with its symmetry kept.", "The remaining notes are on the crystal's structure and ground state.", "The crystal's relaxation began in space group P6_3/mmc with 28 atoms in the primitive cell, and didn't keep that symmetry.", "The magnetic order is undecided, since the lowest states are too close to rank with confidence.", "The gap depends on the order: in r²SCAN+U+rVV10 and on the same k-points, another state, with opposed spins and no net moment, has a gap that is 0.06 eV wider."]}, "run_times": {"this_property": ["r²SCAN+U+rVV10 relaxation in a fixed cell, 6 runs (28 atoms, 50 k-points, spin-polarised): from 87 s (1 step) to 3.7 min (4 steps) on 16 vCPUs (AMD EPYC), summing to 17 min.", "r²SCAN+U+rVV10 single point with band energies, 3 runs (28 atoms, 50 k-points, bands at 28 k-points, spin-polarised): 97 s to 1.9 min each on 16 vCPUs (AMD EPYC), summing to 5.2 min.", "Together these used 6.0 vCPU-hours."]}}